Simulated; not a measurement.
{"formula": "Ca2AgOsO6", "space_group": "R3", "property": "band gap", "method": {"name": "HSE06, without phonons or spin–orbit coupling", "program": "dft", "known_error": "In our one test on a magnet of a 4d or 5d metal HSE06's gap was about 2 eV wider than the measured one, and in 44 magnetic insulators of 3d metals it missed by 0.7 eV on average."}, "notes": ["HSE06 with spin–orbit coupling isn't set up here for magnets.", "Spin–orbit coupling, which is left out, may change this gap.", "An atomic sphere holds only a third to three quarters of a 4d or 5d ion's spin.", "The remaining notes are on the crystal's structure and ground state.", "Without a U, r²SCAN can turn an insulating oxide or halide with moments into a metal.", "The magnetic orders were compared without spin–orbit coupling, which is strong on Os, and can change which is lowest.", "r²SCAN can give a metal moments that are too large, or that the real one lacks, and can choose the wrong order."], "caution": "Some of these results are doubtful; see the notes after them.", "values": {"band_gap_eV": 0.85, "gap_type": "direct", "valence_top_at": "Γ", "conduction_bottom_at": "Γ", "least_direct_gap_eV": 0.85, "band_gap_with_spin_orbit_eV": null, "sizes_of_the_largest_moments_within_atomic_spheres_μB": {"Os": 0.44}}, "structure": {"cell": {"a": 5.663, "c": 14.472}, "sites": [["Ag", "3a", 0, 0, 0], ["Ca", "3a", 0, 0, 0.2287], ["Ca", "3a", 0, 0, 0.7385], ["Os", "3a", 0, 0, 0.527], ["O", "9b", 0.0713, 0.3676, 0.1275], ["O", "9b", 0.0655, 0.6581, 0.2781]], "relaxed_in": "r²SCAN", "starting_structure": "a calculated one from the Alexandria database"}, "ground_state": {"method": "r²SCAN", "program": "dft", "energy_above_hull_meV_per_atom": 14, "band_gap_eV": 0.0, "band_gap_with_spin_orbit_eV": 0.0, "magnetic_order": "ferromagnetic"}, "notes_on_the_results": {"notes": ["Both edges belong to the majority spin.", "HSE06's state is the lower of two that were found with the d or f orbitals filled differently, by 15 meV per atom.", "HSE06 can hold up moments and open a false gap in a compound of a 4d or 5d metal that is really a metal, as many ruthenates and molybdates are.", "The structure was relaxed as a metal's, since r²SCAN leaves it no gap.", "The remaining notes are on the crystal's structure and ground state.", "The crystal's relaxation moved far from the starting structure.", "The Os ions lie on a symmetry axis and, by a rough count from the net moment, may have their d level partly filled. Uniform strains that split it led to no clearly lower state, but no run started from a Jahn–Teller distortion that alternates from ion to ion. So r²SCAN could have missed a gap that needs such a distortion, or an order of the orbitals or charges."]}, "run_times": {"this_property": ["HSE06 single point with band energies, 3 runs (10 atoms, 5×5×5 k-mesh, spin-polarised): from 1.7 min (bands at 8 k-points) to 4.1 min (bands at 7 k-points) on 16 vCPUs, summing to 7.6 min.", "PBEsol+U single point, 4 runs (10 atoms, 25 k-points, spin-polarised): 6 to 63 s each on 4 vCPUs (Intel Xeon), summing to 2.5 min.", "PBEsol+U search for the lowest filling of the orbitals (10 atoms, 25 k-points, spin-polarised, light settings): 53 s on 4 vCPUs (Intel Xeon).", "PBEsol+U single point (10 atoms, 25 k-points, spin-polarised): 8 s on 4 vCPUs (Intel Xeon).", "Together these used 2.3 vCPU-hours."]}}